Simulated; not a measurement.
{"formula": "Sr4BiI5", "space_group": "C2/m", "property": "point defect", "of": {"defect": "I vacancy", "site": ["I", "4i", 0.3278, 0, 0.6485]}, "method": {"name": "HSE06 supercell at one k-point, with the atoms held where r²SCAN+rVV10 left them after a search in PBEsol, and corrected for its size", "program": "VASP 6.6.1, with our DFT code for the band gap and the permittivities, and pydefect 0.10.1 for the correction", "known_error": "Seven anion vacancies' levels were 0.5 eV from measured ones on average."}, "notes": ["Charges from +1 to −1 were calculated, in a supercell of 50 atoms whose images lie 12.5 Å apart. There, at one mean-value k-point, away from Γ, VASP relaxed nine defect structures with PBEsol, and then, with r²SCAN+rVV10, the best at each charge that the defect held. A relaxation stops, often at its first step in the second functional, once it is predicted to gain under 4 meV more in the first or 8 meV in the second, and that gain is counted. One that runs out of steps may have up to 50 meV left. The size correction (after Kumagai and Oba) uses a static permittivity of 6.2 to 8.0 by axis. Of three sites it is on the one that is lowest at a charge of +1, by 0.22 and 0.25 eV in PBEsol. Its other charges were started only there, and on another site its levels may differ.", "The remaining notes are on the crystal's structure and ground state.", "Without spin–orbit coupling, the gap in r²SCAN+rVV10 of a compound of Pb, Bi or Po can be far wider than the real one, as it is in PbTe and Bi₂Te₃.", "With spin–orbit coupling a gap in r²SCAN+rVV10 is usually too narrow, so it needn't be nearer the real one than the gap without."], "structure": {"cell": {"a": 20.584, "b": 4.78, "c": 9.294, "beta": 106.03}, "sites": [["Sr", "4i", 0.1651, 0, 0.1063], ["Sr", "4i", 0.4955, 0, 0.7559], ["Bi", "2a", 0, 0, 0], ["I", "2c", 0, 0, 0.5], ["I", "4i", 0.3322, 0, 0.1509], ["I", "4i", 0.3278, 0, 0.6485]], "relaxed_in": "r²SCAN+rVV10", "starting_structure": "a calculated one from the Open Quantum Materials Database"}, "values": {"host_band_gap_eV": 1.99, "stable_charges": [1, 0], "transition_levels": [{"charges": "+1/0", "above_valence_band_eV": 1.2, "below_conduction_band_eV": 0.78}]}, "ground_state": {"method": "r²SCAN+rVV10", "program": "our DFT code", "energy_above_hull_meV_per_atom": 7, "magnetic_order": "none"}, "repeats": [{"of": "the study of a defect in HSE06", "report": ["Our DFT code repeated one HSE06 run for each charge that counts, on the structure that was picked from VASP's runs, with its own PAW files. Counting from the valence-band top, it has (+1/0) at 1.22 eV (1.20 eV). VASP's values are in brackets. The gap, the step from the supercell's k-point to the true valence-band top and the permittivity weren't repeated. Our DFT code's orbitals weren't examined, so VASP's runs decide which states count.", "VASP finds no acceptor level, and the states that our DFT code repeated give none."], "run_times": {"this_calculation": ["Our DFT code, HSE06 single point, 4 runs (1 k-point): from 3.0 min (49 atoms, charged cell) to 7.3 min (49 atoms, spin-polarised) on 16 vCPUs (Intel Xeon), summing to 19 min.", "pydefect, finite-size charge corrections, 2 runs: 2 s each on 4 vCPUs (Intel Xeon).", "Our DFT code, r²SCAN+rVV10 single point with band energies (10 atoms, 48 k-points, bands at 26 k-points): 10 s on 16 vCPUs (Intel Xeon).", "Together these used 5.0 vCPU-hours."]}}], "notes_on_the_results": {"notes": ["VASP then ran HSE06 on three of the defect's structures and on the perfect cell, with the atoms held. Those are the states that were stable in r²SCAN or might become so, and the hybrid hasn't tested any other charge. The valence-band top is the perfect cell's highest level, moved by r²SCAN's step from its k-point to the true top, and the gap of 2.0 eV is HSE06's by our DFT code. These values leave out spin–orbit coupling, which narrows the ground state's gap by 0.28 eV.", "As the Fermi level rises through the gap, the defect's charge goes from +1 to 0. (+1/0) lies 1.20 eV above the valence-band top and 0.78 eV below the conduction-band bottom. No negative state was found to be stable in the gap (though the crossing (0/−1) lies only 0.21 eV inside the conduction band).", "Counting from the valence-band top, the study from r²SCAN+rVV10's energies, in the same gap, has (+1/0) at 1.08 eV.", "At a charge of +1, its 3 nearest Sr (at first 3.28 to 3.32 Å away) move about 0.3 Å outwards. At a charge of 0, with one unpaired electron and 64% of the atoms' spin on three Sr, its 3 nearest Sr (at first 3.28 to 3.32 Å away) move about 0.1 Å inwards."]}, "run_times": {"this_property": ["Our DFT code, r²SCAN single point, 2 runs (10 atoms): 7 s (24 k-points) and 32 s (96 k-points) on 4 vCPUs.", "Our DFT code, r²SCAN single point with band energies (10 atoms, 24 k-points, bands at 74 k-points): 14 s on 16 vCPUs (Intel Xeon).", "Our DFT code, r²SCAN single point with band energies, 2 runs (10 atoms): 13 s (48 k-points, bands at 4 k-points) and 30 s (24 k-points, bands at 37 k-points) on 4 vCPUs (Intel Xeon).", "Our DFT code, HSE06 single point with band energies (10 atoms, 30 k-points, bands at 2 k-points): 2.5 min on 16 vCPUs (Intel Xeon).", "Our DFT code, r²SCAN DFPT Γ-point phonons, permittivity and Born charges with their ground state (10 atoms, 36 k-points, further k-points of its own for the field's response): 2.2 min on 16 vCPUs (Intel Xeon).", "pydefect, finite-size charge corrections, 10 runs: 2 to 3 s each on 4 vCPUs, summing to 25 s.", "Its runs, timed or not, include those on the perfect crystal, and the semilocal search for the defect's structures."]}}